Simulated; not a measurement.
{"formula": "C4H14Br2N2NiO6", "space_group": "P2_1/c", "property": "effective masses", "method": {"name": "r²SCAN+U+rVV10 without spin–orbit coupling or phonons, as the bare bands' conductivity masses, averaged over each edge's carriers at 300 K", "program": "The DFT code and BoltzTraP2 26.3.1"}, "notes": ["The layers lie in the bc plane.", "A carrier's mass is the harmonic mean over directions.", "The distance to the next band is the least at one k-point, among the states within 0.1 eV of the edge.", "A density-of-states mass is that of one band with both spins which would hold as many carriers.", "The moments are held in their order, which a real crystal may have lost at 300 K. Another order, even of nearly the same energy, can halve or double a heavy mass.", "Values are capped at 50 mₑ. A heavier mass is only rough, and the interpolation's noise can make it far too light.", "These masses can depend strongly on the U, and with the same U two codes differed by a quarter in one of our tests. Real carriers in such a crystal may hop as small polarons, which are left out.", "Coordinates of k are in the reciprocal axes of the conventional cell.", "The remaining notes are on the crystal's structure and ground state.", "In our tests on oxides of divalent Mn or Ni, the gap in r²SCAN with a U was mostly too narrow, by up to 1.8 eV.", "r²SCAN+U+rVV10 can choose the wrong magnetic order, or give one to a crystal that really has none."], "caution": "Some of these results are doubtful; see the notes after them.", "structure": {"cell": {"a": 11.769, "b": 5.859, "c": 8.673, "beta": 111.3}, "sites": [["N", "4e", 0.3674, 0.2148, 0.9547], ["H", "4e", 0.0701, 0.6691, 0.1866], ["H", "4e", 0.1854, 0.7175, 0.1335], ["H", "4e", 0.2597, 0.1823, 0.7033], ["H", "4e", 0.2758, 0.0359, 0.2805], ["H", "4e", 0.3523, 0.0595, 1.0005], ["H", "4e", 0.3854, 0.1634, 0.5471], ["H", "4e", 0.4446, 0.205, 0.9247], ["Ni", "2a", 0, 0, 0], ["C", "4e", 0.1421, 0.2545, 0.8328], ["C", "4e", 0.262, 0.2127, 0.308], ["O", "4e", 0.0485, 0.1534, 0.2312], ["O", "4e", 0.0969, 0.7091, 0.0952], ["O", "4e", 0.1453, 0.1296, 0.9523], ["Br", "4e", 0.389, 0.7006, 0.158]], "relaxed_in": "r²SCAN+U+rVV10 (U = 2.4 eV on Ni)", "starting_structure": "a measured one from the Crystallography Open Database"}, "values": {"electron_mass_mₑ": "over 50", "electron_masses_by_direction_mₑ": {"along b": "over 50", "at 14° from the normal to the bc plane": "over 50", "at 14° from c": "over 50"}, "electron_mass_within_layers_mₑ": "over 50", "electron_density_of_states_mass_mₑ": 15, "effective_density_of_conduction_states_at_300_K_per_cm3": 1.5e+21, "conduction_bottom_at": "near k = (0.58, 0, −0.25)", "distance_to_the_next_conduction_band_of_its_spin_eV": 0.0, "distance_to_the_conduction_bottom_of_the_other_spin_eV": 0.35, "hole_mass_mₑ": 6.2, "hole_masses_by_direction_mₑ": {"along c": 2.8, "along b": 8.5, "normal to the bc plane": "over 50"}, "hole_mass_within_layers_mₑ": 4.2, "hole_density_of_states_mass_mₑ": 4.0, "effective_density_of_valence_states_at_300_K_per_cm3": 2e+20, "valence_top_at": "zone-boundary point k = (0.5, 0, 0)", "distance_to_the_next_valence_band_of_its_spin_eV": 0.02, "distance_to_the_valence_top_of_the_other_spin_eV": 0.24}, "ground_state": {"method": "r²SCAN+U+rVV10", "program": "dft", "energy_above_hull_meV_per_atom": 84, "magnetic_order": "ferromagnetic", "kind_of_order_is_decided_in_this_method": false}, "notes_on_the_results": {"notes": ["Electrons, whose edge lies at a point near k = (0.58, 0, −0.25): 96 mₑ along b, 210 at 14° from the normal to the bc plane and 260 at 14° from c, with a harmonic mean of 160. Within the layers the mass runs from 96 mₑ along b to 260 along c, with a harmonic mean of 140. Their density-of-states mass, that of one band with both spins which would hold as many carriers as all their valleys do, is 15.4 mₑ. At the edge's own wavevector, the next band of its spin lies 0.02 eV higher. Among the states within 0.1 eV of the edge, that vertical distance falls to zero. The other spin's edge lies about 0.35 eV higher.", "Holes, whose edge lies at the zone-boundary point k = (0.5, 0, 0): 2.75 mₑ along c, 8.49 along b and over 200 normal to the bc plane, with a harmonic mean of 6.18. Within the layers the mass runs from 2.75 mₑ along c to 8.49 along b, with a harmonic mean of 4.16. Their density-of-states mass, that of one band with both spins which would hold as many carriers as all their valleys do, is 3.99 mₑ. At the edge's own wavevector, the next band of its spin lies 0.28 eV lower. Among the states within 0.1 eV of the edge, that vertical distance falls to about 0.02 eV. The other spin's edge lies about 0.24 eV lower.", "HSE06 puts the conduction bottom near k = (0.33, 0, 0.33), so the electrons' masses may differ from these.", "HSE06 puts the valence top near k = (0.5, 0.34, −0.02), so the holes' masses may differ from these.", "The remaining notes are on the crystal's structure and ground state.", "The magnetic order is undecided, since the lowest states are too close to rank with confidence."], "on_the_method": {"known_error": "We have no test on magnets or on bands as narrow as its electrons' and holes', whose masses depend strongly on the functional and the U, and whose real carriers often hop as small polarons."}}, "run_times": {"this_property": ["r²SCAN+U+rVV10 single point with band energies, 6 runs (58 atoms, 80 k-points, spin-polarised): from 83 s (bands at 33 k-points) to 5.9 min (bands at 320 k-points) on 16 vCPUs (Intel Xeon), summing to 19 min.", "BoltzTraP2, band interpolation and Boltzmann transport (58 atoms, 21 bands, 347 irreducible k-points): 4 s on 4 vCPUs (AMD EPYC).", "Together these used 5.0 vCPU-hours."]}}